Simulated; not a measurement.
{"formula": "Sr3Th2UN6", "space_group": "C2/m", "property": "relaxed structure and formation energy", "method": {"name": "r²SCAN", "program": "dft", "known_error": "On compounds of Pa to Cm in our tests, with or without rVV10, it missed over 50 measured formation enthalpies by 0.07 to 0.08 eV per atom and 147 volumes by 2.2% on average. Its competing phases and elements may have used any of our builds. Put on one zero, their energies agreed within 0.13 meV per atom in nine of ten, but about one magnetic run in fifty ended in another state."}, "notes": ["A learned potential took the relaxation's first steps, and DFT finished it. No distortion of lower symmetry was looked for, except any that an order of spins or orbitals brings, so the crystal may be unstable against one.", "The values with spin–orbit coupling rest on a further run, with no atom moved and the spins started along c. All the others leave it out. With Pa to Cm we haven't tested the coupling's effect on the formation energy against measurement, and it can differ much between functionals and between programs.", "The hull is built from a list of measured and predicted phases of these elements, in the same method. Most of those were relaxed by a learned potential and then loosely by DFT, which in a few left the potential's cell as it was.", "In our tests the cohesive energies of Th to Cm missed by up to 1 eV per atom.", "The states at the Fermi level are averaged over about 0.1 eV.", "A label such as Sr1 counts that element's sites, in the structure's order.", "The formation energy is relative to fcc Sr (ferromagnetic in r²SCAN, unlike the real metal; the moments lower that metal by about 8 meV per Sr atom), fcc Th, α-U and N₂ molecules.", "Our list of phases has no other structure of this formula, so none was compared.", "A partly filled 5f shell has several states in r²SCAN, and a calculation can end in one that is up to 0.1 eV per atom above the lowest, with another gap and another ranking of the magnetic orders. In our tests, r²SCAN's volumes for metals with moments on uranium ran from 4% too small to 7% too large. In our tests against measurement, r²SCAN bound U₂N₃ too strongly, by 0.12 to 0.15 eV per atom, though it had UN's formation energy right.", "The moments on uranium are the spins alone, without the orbital moment, which opposes the spin and is usually as large or larger. The real moments on uranium, and their order, may be quite different, and in many such metals they vanish.", "Thorium and uranium have no stable isotopes, so this crystal is radioactive.", "r²SCAN can give a metal moments that are too large, or that the real one lacks, and can choose the wrong order."], "caution": "Some of these results are doubtful; see the notes after them.", "structure": {"cell": {"a": 6.347, "b": 10.993, "c": 6.379, "beta": 109.38}, "sites": [["Sr", "2a", 0, 0, 0], ["Sr", "4g", 0, 0.3353, 0], ["Th", "4h", 0, 0.1668, 0.5], ["U", "2d", 0, 0.5, 0.5], ["N", "4i", 0.2545, 0, 0.7021], ["N", "8j", 0.2239, 0.3437, 0.7025]], "relaxed_in": "r²SCAN", "before_relaxation": {"source": "a calculated one from the Alexandria database", "space_group": "C2/m", "cell": {"a": 6.36, "b": 11.019, "c": 6.403, "beta": 109.37}, "sites": [["Sr", "2a", 0, 0, 0], ["Sr", "4g", 0, 0.3357, 0], ["Th", "4h", 0, 0.1668, 0.5], ["U", "2d", 0, 0.5, 0.5], ["N", "4i", 0.2555, 0, 0.6994], ["N", "8j", 0.2226, 0.3444, 0.7007]]}}, "values": {"formation_energy_eV_per_atom": -1.498, "energy_above_hull_meV_per_atom": 0, "cohesive_energy_eV_per_atom": 5.79, "band_gap_eV": 0.0, "states_at_fermi_level_per_eV_per_atom": 0.28, "unenhanced_sommerfeld_coefficient_mJ_per_K2_per_mol_of_atoms": 0.66, "density_g_per_cm3": 8.3, "volume_Å3_per_atom": 17.49, "magnetic_order": "antiferromagnetic", "kind_of_order_is_decided_in_this_method": false, "net_moment_μB_per_formula_unit": 0.0, "formation_energy_with_spin_orbit_eV_per_atom": -1.512, "band_gap_with_spin_orbit_eV": 0.0, "states_at_fermi_level_with_spin_orbit_per_eV_per_atom": 0.3, "dimensions_of_bonding": 3, "is_polar": false, "nearest_neighbours_Å": {"U–N": 2.33, "Th–N": 2.5, "Sr–N": 2.71}, "neighbours": {"Sr1": "6 N (4 at 2.72 and 2 at 2.87 Å) [SrN₆ octahedron, angles 78 to 102°]", "Sr2": "6 N (2 at 2.71, 2 at 2.72 and 2 at 2.89 Å) [SrN₆ octahedron, angles 78 to 99°]", "Th": "6 N at 2.50 Å, 3 Th (2 at 3.66 and 1 at 3.67 Å), 3 U at 3.66 Å and 6 Sr (4 at 3.68 and 2 at 3.69 Å) [ThN₆ octahedron, angles 78 to 98°]", "U": "6 N at 2.33 Å, 6 Th at 3.66 Å and 6 Sr (4 at 3.67 and 2 at 3.68 Å) [UN₆ octahedron, angles 85 to 95°]", "N1": "1 U at 2.33 Å, 2 Th at 2.50 Å and 3 Sr (2 at 2.71 and 1 at 2.87 Å)", "N2": "1 U at 2.33 Å, 2 Th at 2.50 Å and 3 Sr (2 at 2.72 and 1 at 2.89 Å)"}, "shortest_distances_of_other_pairs_Å": {"Sr–Sr": 3.62}, "lowest_mixture_of_other_formulas": [{"formula": "SrThN2", "space_group": "R-3m", "share_of_atoms": 0.667, "formation_energy_eV_per_atom": -1.535, "structure_is_by_analogy": true}, {"formula": "Sr2UN3", "space_group": "Fddd", "share_of_atoms": 0.25, "formation_energy_eV_per_atom": -1.387, "structure_is_by_analogy": true}, {"formula": "UN", "space_group": "R-3m", "share_of_atoms": 0.083, "formation_energy_eV_per_atom": -1.516, "structure_is_from": "the Materials Project"}], "energy_above_that_mixture_meV_per_atom": -2}, "notes_on_the_results": {"notes": ["Through its 6 N, each Sr shares edges with 6 Sr, 4 Th and 2 U, and corners with 4 Th and 2 U. Through its 6 N, Th shares edges with 6 Sr, 3 Th and 3 U, and corners with 6 Sr. Through its 6 N, U shares edges with 6 Sr and 6 Th, and corners with 6 Sr.", "The relaxed crystal is itself among the listed phases, one from Alexandria.", "The magnetic order is undecided, since the lowest states are too close to rank with confidence.", "Its Fermi level lies about 0.6 eV above a gap of about 0.4 eV, with 2 electrons between them for every 24 atoms. DFT can miss strong correlation in the 5f bands of uranium, so the real states at the Fermi level may be quite different."]}, "run_times": {"relaxation_and_ground_state": ["The learned potential PET-OMat, first guess at the structure, which DFT may not use (12 atoms): 8 s on 4 vCPUs (AMD EPYC).", "r²SCAN single point, 2 runs (12 atoms): 15 s (180 k-points, light settings) and 19 s (60 k-points, spin-polarised) on 4 vCPUs (Intel Xeon).", "r²SCAN single point, 11 runs (spin-polarised): from 8 s (12 atoms, 192 k-points, light settings) to 44 s (24 atoms, 90 k-points, light settings) on 16 vCPUs, summing to 3.5 min.", "r²SCAN relaxation (12 atoms, 192 k-points, spin-polarised, 6 steps): 69 s on 16 vCPUs (AMD EPYC).", "r²SCAN single point with band energies (24 atoms, 256 k-points, bands at 180 k-points, spin-polarised): 67 s on 16 vCPUs (AMD EPYC).", "r²SCAN single point with density of states (24 atoms, 50 k-points, 400-point k-mesh for the density of states, spin-polarised): 72 s on 16 vCPUs (Intel Xeon).", "r²SCAN+SOC single point with density of states (24 atoms, 50 k-points, 400-point k-mesh for the density of states): 1.9 min on 16 vCPUs (AMD EPYC).", "Together these used 2.4 vCPU-hours."]}}